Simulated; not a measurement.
{"formula": "Cu2Al2SeS3", "space_group": "C2", "property": "infrared spectrum", "method": {"name": "r²SCAN, from the harmonic vibrations at Γ and the Born charges", "program": "dft", "known_error": "In our tests of r²SCAN on 200 measured infrared and Raman lines of 41 crystals, half of the frequencies were within 1.6% and nine in ten within 7%, soft ones worst, but no intensity was compared with a measurement."}, "notes": ["By symmetry, the optical modes are 10A + 11B, seen in both Raman and infrared spectra.", "The lines are at their harmonic, transverse frequencies. Stability away from Γ wasn't calculated. Only some are described one by one, mostly the strongest. Intensities are areas, averaged over directions and for a mole of the formula as it's written. A relative one has the largest as 100. Brackets give the direction of the field that is absorbed. Only the main shares of the kinetic energy are given. A line with no motion named may still stretch bonds.", "The remaining notes are on the crystal's structure and ground state.", "r²SCAN puts Cu's and Ag's filled d levels too high, so such a compound's gap is typically 0.6 to 1.1 eV too narrow, and can close."], "structure": {"cell": {"a": 11.871, "b": 5.365, "c": 5.37, "beta": 116.58}, "sites": [["Cu", "4c", 0.1321, 0, 0.8675], ["Al", "4c", 0.1274, 0.5206, 0.3838], ["Se", "2a", 0, 0.2625, 0], ["S", "2b", 0, 0.7577, 0.5], ["S", "4c", 0.2501, 0.2653, 0.7412]], "relaxed_in": "r²SCAN", "starting_structure": "a calculated one from the Open Quantum Materials Database"}, "values": {"infrared_active_lines": 21, "strongest_line_cm-1": 437, "its_intensity_km_per_mol": 746, "total_intensity_km_per_mol": 2541, "highest_polar_longitudinal_frequency_cm-1": 484, "lines": [{"frequency_cm-1": 75, "symmetry": "B (⊥ b)", "relative_intensity": 0, "raman_active": true, "kinetic_energy": "Cu 74%"}, {"frequency_cm-1": 266, "symmetry": "A (∥ b)", "relative_intensity": 6, "raman_active": true, "kinetic_energy": "S 83%", "motion": "stretches Cu–S"}, {"frequency_cm-1": 270, "symmetry": "B (⊥ b)", "relative_intensity": 13, "raman_active": true, "kinetic_energy": "S 80%", "motion": "stretches Cu–S"}, {"frequency_cm-1": 312, "symmetry": "B (⊥ b)", "relative_intensity": 13, "raman_active": true, "kinetic_energy": "S 43%, Al 31%, Se 26%"}, {"frequency_cm-1": 392, "symmetry": "A (∥ b)", "relative_intensity": 19, "raman_active": true, "kinetic_energy": "Al 72%, S 22%"}, {"frequency_cm-1": 396, "symmetry": "B (⊥ b)", "relative_intensity": 45, "raman_active": true, "kinetic_energy": "S 56%, Al 40%", "motion": "stretches Al–S"}, {"frequency_cm-1": 422, "symmetry": "B (⊥ b)", "relative_intensity": 47, "raman_active": true, "kinetic_energy": "Al 65%, S 35%", "motion": "stretches Al–S"}, {"frequency_cm-1": 427, "symmetry": "A (∥ b)", "relative_intensity": 62, "raman_active": true, "kinetic_energy": "Al 50%, S 50%", "motion": "stretches Al–S"}, {"frequency_cm-1": 434, "symmetry": "A (∥ b)", "relative_intensity": 23, "raman_active": true, "kinetic_energy": "Al 66%, S 34%", "motion": "stretches Al–S"}, {"frequency_cm-1": 437, "symmetry": "B (⊥ b)", "relative_intensity": 100, "raman_active": true, "kinetic_energy": "S 51%, Al 49%", "motion": "stretches Al–S"}], "all_absorbing_lines_cm-1": [75, 80, 104, 109, 131, 140, 181, 188, 206, 244, 266, 270, 282, 293, 312, 392, 396, 422, 427, 434, 437], "their_relative_intensities": [0, 0, 0, 0, 0, 1, 1, 5, 0, 0, 6, 13, 4, 1, 13, 19, 45, 47, 62, 23, 100]}, "ground_state": {"method": "r²SCAN", "program": "dft", "energy_above_hull_meV_per_atom": 5, "magnetic_order": "none"}, "notes_on_the_results": {"notes": ["The Born charges, as means over directions and each element's atoms, are 0.67 for Cu, 2.65 for Al, −1.53 for Se and −1.71 for S."]}, "run_times": {"this_property": ["r²SCAN DFPT Γ-point phonons, permittivity and Born charges with their ground state (8 atoms, 96 k-points, 192-point k-mesh for the field's response in a reduced basis): 3.0 min on 16 vCPUs (AMD EPYC)."]}}